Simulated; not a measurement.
{"formula": "Na3H5Se4O16", "space_group": "P-1", "property": "Seebeck coefficient against doping and temperature", "of": {"carriers": "holes"}, "method": {"name": "Boltzmann equation at a constant relaxation time, on r²SCAN's bands with spin–orbit coupling", "program": "The DFT code and BoltzTraP2 26.3.1", "known_error": "In our only tests with gaps over 1 eV in r²SCAN, on three oxides and TiCoSb, whose gaps reach 2.2 eV, it fell short of all 14 measured coefficients, typically by a third. Our checks add no k-points between the lines that a note describes, so a value can occasionally be off by several times what they show, above all where many bands cross near an edge, as in a supercell."}, "notes": ["Each mass is that of one parabolic band with as many holes and the same conductivity or Seebeck coefficient.", "The values without an axis are for grains of all orientations side by side. In so low a symmetry the axes are the conductivity's principal ones, which are found anew at each doping and temperature.", "While one sign of carrier conducts, the coefficient depends on how the relaxation time changes with energy, and not on its length. The second set of values has scattering in proportion to the density of states, which in doped crystals missed measurements by more, nearly always falling short, and sometimes had the wrong sign.", "Doping only moves the Fermi level in the static crystal's bands, which is crude at 10²¹ per cm³. Phonon drag and polarons are left out, and whether the crystal can be so doped or so heated isn't calculated.", "The remaining notes are on the crystal's structure and ground state.", "The gap in r²SCAN is typically 20 to 30% too narrow, by our tests."], "caution": "Some of these results are doubtful; see the notes after them.", "values": {"net_doping_per_cm3": [1e+18, 1e+19, 1e+20, 1e+21], "seebeck_coefficient_microvolt_per_K": {"300 K": [808, 609, 411, 210], "600 K": [859, 660, 462, 264], "900 K": [893, 694, 496, 298]}, "seebeck_coefficient_with_scattering_by_density_of_states_microvolt_per_K": {"300 K": [810, 611, 413, 211], "600 K": [859, 661, 462, 264], "900 K": [898, 700, 501, 304]}, "seebeck_coefficient_by_axis_microvolt_per_K": {"best conducting": {"300 K": [819, 621, 422, 223], "600 K": [866, 668, 469, 270], "900 K": [893, 695, 496, 298]}, "second": {"300 K": [805, 607, 408, 207], "600 K": [842, 643, 445, 244], "900 K": [871, 672, 474, 275]}, "third": {"300 K": [784, 585, 386, 184], "600 K": [866, 668, 470, 275], "900 K": [922, 724, 526, 329]}}, "conductivity_over_relaxation_time_1e18_per_ohm_m_s": {"300 K": [0.0011, 0.011, 0.11, 1.0], "600 K": [0.00073, 0.0073, 0.073, 0.7], "900 K": [0.00057, 0.0057, 0.057, 0.55]}, "conductivity_over_relaxation_time_by_axis_1e18_per_ohm_m_s": {"best conducting": {"300 K": [0.0016, 0.016, 0.16, 1.5], "600 K": [0.0012, 0.011, 0.11, 1.1], "900 K": [0.00091, 0.0091, 0.091, 0.89]}, "second": {"300 K": [0.0011, 0.011, 0.1, 0.99], "600 K": [0.00066, 0.0066, 0.066, 0.62], "900 K": [0.00047, 0.0047, 0.047, 0.45]}, "third": {"300 K": [0.00062, 0.0062, 0.061, 0.55], "600 K": [0.00038, 0.0038, 0.038, 0.36], "900 K": [0.00033, 0.0033, 0.033, 0.32]}}, "fermi_level_below_the_valence_band_top_eV": {"300 K": [-0.2, -0.14, -0.08, -0.02], "600 K": [-0.44, -0.32, -0.2, -0.08], "900 K": [-0.69, -0.52, -0.34, -0.15]}, "conductivity_mass_in_electron_masses": {"300 K": [26, 26, 26, 28], "600 K": [38, 39, 39, 40], "900 K": [49, 49, 50, 51]}, "seebeck_mass_in_electron_masses": {"300 K": [11, 11, 11, 11], "600 K": [8.5, 8.5, 8.4, 8.2], "900 K": [7.3, 7.3, 7.3, 7.2]}, "highest_power_factor_over_relaxation_time_1e10_W_per_m_K2_s": {"300 K": 4.5, "600 K": 4.9, "900 K": 4.9}, "doping_at_that_power_factor_per_cm3": {"300 K": 1e+21, "600 K": 1e+21, "900 K": 1e+21}, "seebeck_coefficient_at_that_power_factor_microvolt_per_K": {"300 K": 210, "600 K": 264, "900 K": 298}, "gap_of_these_bands_eV": 4.55}, "structure": {"cell": {"a": 5.839, "b": 7.257, "c": 8.929, "alpha": 105.02, "beta": 91.78, "gamma": 105.64}, "sites": [["Na", "1a", 0, 0, 0], ["Na", "2i", 0.1947, 0.3717, 0.4194], ["H", "1d", 0.5, 0, 0], ["H", "2i", 0.1469, 0.3878, 0.884], ["H", "2i", 0.4075, 0.1245, 0.6387], ["Se", "2i", 0.2073, 0.8581, 0.3418], ["Se", "2i", 0.3318, 0.6735, 0.8251], ["O", "2i", 0.0298, 0.8309, 0.188], ["O", "2i", 0.108, 0.7593, 0.8018], ["O", "2i", 0.1187, 0.6772, 0.4208], ["O", "2i", 0.2583, 0.0791, 0.4644], ["O", "2i", 0.2614, 0.5206, 0.9439], ["O", "2i", 0.4231, 0.5595, 0.6686], ["O", "2i", 0.4388, 0.1431, 0.0674], ["O", "2i", 0.4745, 0.8473, 0.2687]], "relaxed_in": "r²SCAN", "starting_structure": "a measured one from the Crystallography Open Database"}, "ground_state": {"method": "r²SCAN", "program": "dft", "energy_above_hull_meV_per_atom": 1, "magnetic_order": "none"}, "notes_on_the_results": {"notes": ["The holes are so heavy that they may hop rather than move in bands, which the calculation assumes.", "The bands have a gap of 4.55 eV, against a gap of 4.55 eV without spin–orbit coupling.", "Within 0.3 eV of their top, the valence bands have maxima at Γ (one valley), at the zone-boundary point k = (0.5, −0.5, 0) (one valley, 0.04 eV lower), at a point near k = (−0.18, 0.42, 0.31) (2 valleys, 0.09 eV lower), at the zone-boundary point k = (0, 0.5, −0.5) (one valley, 0.12 eV lower) and further off at other points. Here k is in the reciprocal axes of the conventional cell. Valleys with a barrier of under 15 meV between them count as one. Where two bands cross, the interpolation can make the crossing look like a valley.", "The sums count the calculated bands' states within 1.2 eV of the band edges, with BoltzTraP2's limit on the Fermi function's argument (fd._FD_XMAX) set to 60. For the second set, our script finds the mean squared velocity at each energy in bins of 0.005 meV, on up to eight randomly shifted k-meshes.", "BoltzTraP2 interpolated the bands from 946 k-points that symmetry leaves distinct, and misses further points near the edges by about 1 meV. The crystal's lattice planes lie up to 8.6 Å apart, so each k-point near a band edge was put on a line of 16 across the zone, at right angles to those planes. As a check, the sums were repeated with lines of half as many, and with a Fourier series that is smoother from one line to the next, each time with other random shifts. That changes the given tables of Seebeck coefficients and conductivities by 2% or less, with a coefficient's size taken as at least 86 μV/K and at most 500.", "The highest power factor is sought among the dopings of 10¹⁷ to 10²¹ per cm³ that give the coefficient the carriers' own sign, and leave the Fermi level within 0.5 eV of the gap. At 300, 600 and 900 K it is still rising at one of those limits."]}, "run_times": {"this_property": ["r²SCAN+SOC single point with band energies, 3 runs (28 atoms, 36 k-points): from 20 s (bands at 7 k-points) to 62 s (bands at 94 k-points) on 16 vCPUs (AMD EPYC), summing to 2.1 min.", "r²SCAN+SOC single point with band energies, 4 runs (28 atoms, 36 k-points): from 2.1 min (bands at 206 k-points) to 8.8 min (bands at 205 k-points) on 16 vCPUs (Intel Xeon), summing to 19 min.", "BoltzTraP2, band interpolation and Boltzmann transport, 3 runs (28 atoms, 20 bands): from 24 s (474 irreducible k-points) to 29 s (946 irreducible k-points) on 4 vCPUs (AMD EPYC), summing to 79 s.", "BoltzTraP2, band interpolation and search for valleys (28 atoms, 20 bands, 131 irreducible k-points): 4 s on 4 vCPUs (AMD EPYC).", "Together these used 5.7 vCPU-hours."]}}